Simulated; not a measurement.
{"formula": "La3Rh2Pd2Sn4", "space_group": "Immm", "property": "relaxed structure and formation energy", "method": {"name": "r²SCAN", "program": "dft", "known_error": "On alloys and other crystals with few anions or none in our tests, it missed measured formation enthalpies by 0.05 eV per atom and volumes by 1.5% on average. Its competing phases and elements may have used any of our builds. Put on one zero, their energies agreed within 0.13 meV per atom in nine of ten, but about one magnetic run in fifty ended in another state."}, "notes": ["A learned potential took the relaxation's first steps, and DFT finished it. No distortion of lower symmetry was looked for, except any that an order of spins or orbitals brings, so the crystal may be unstable against one.", "The values with spin–orbit coupling rest on a further run, with no atom moved. All the others leave it out.", "The hull is built from a list of measured and predicted phases of these elements, in the same method. Most of those were relaxed by a learned potential and then loosely by DFT, which in a few left the potential's cell as it was.", "In our tests the cohesive energies of 22 transition metals missed by 0.4 eV per atom on average, and a compound carries its elements' errors in proportion.", "The states at the Fermi level are averaged over about 0.1 eV.", "A label such as La1 counts that element's sites, in the structure's order.", "The formation energy is relative to double hcp La, fcc Rh, fcc Pd (ferromagnetic in r²SCAN, unlike the real metal; the moments lower that metal by about 10 meV per Pd atom) and grey Sn.", "Our list of phases has no other structure of this formula, so none was compared.", "r²SCAN puts grey tin, the reference for Sn, about 0.1 eV per atom too far below white tin, the metal (against the real difference in Mehl et al., arXiv:2010.07168). So a metal's formation energy can be about 0.1 eV too high for each Sn atom, as our fit to measured intermetallics also finds, with a wide scatter. That changes its energy above the hull only where elemental Sn is a competing phase."], "values": {"formation_energy_eV_per_atom": -0.883, "energy_above_hull_meV_per_atom": 39, "cohesive_energy_eV_per_atom": 4.88, "band_gap_eV": 0.0, "states_at_fermi_level_per_eV_per_atom": 0.5, "unenhanced_sommerfeld_coefficient_mJ_per_K2_per_mol_of_atoms": 1.18, "density_g_per_cm3": 8.19, "volume_Å3_per_atom": 24.16, "magnetic_order": "none", "formation_energy_with_spin_orbit_eV_per_atom": -0.882, "band_gap_with_spin_orbit_eV": 0.0, "states_at_fermi_level_with_spin_orbit_per_eV_per_atom": 0.5, "dimensions_of_bonding": 3, "is_polar": false, "nearest_neighbours_Å": {"Rh–Sn": 2.6, "Pd–Sn": 2.63, "La–Rh": 3.35, "La–Pd": 3.41}, "neighbours": {"La1": "4 Pd at 3.41 Å and 8 Sn at 3.46 Å", "La2": "4 Rh (2 at 3.35 and 2 at 3.57 Å), 6 Sn (4 at 3.39 and 2 at 3.40 Å) and 4 Pd at 3.45 Å [1 more Sn at 4.04 Å]", "Rh": "4 Sn (2 at 2.60 and 2 at 2.67 Å), 4 Rh at 3.16 Å and 4 La (2 at 3.35 and 2 at 3.57 Å)", "Pd": "3 Sn (2 at 2.63 and 1 at 2.64 Å) and 6 La (2 at 3.41 and 4 at 3.45 Å)", "Sn1": "2 Pd at 2.63 Å, 1 Sn at 2.83 Å and 6 La (2 at 3.40 and 4 at 3.46 Å)", "Sn2": "4 Rh (2 at 2.60 and 2 at 2.67 Å), 1 Pd at 2.64 Å and 4 La at 3.39 Å [1 more La at 4.04 Å]"}, "lowest_mixture_of_other_formulas": [{"formula": "La3RhPd2Sn3", "space_group": "P-62m", "share_of_atoms": 0.545, "formation_energy_eV_per_atom": -0.993, "structure_is_from": "OQMD"}, {"formula": "LaRhPdSn2", "space_group": "P2_1/m", "share_of_atoms": 0.303, "formation_energy_eV_per_atom": -0.846, "structure_is_from": "OQMD"}, {"formula": "LaRh2Sn2", "space_group": "P4/nmm", "share_of_atoms": 0.151, "formation_energy_eV_per_atom": -0.813, "structure_is_from": "OQMD"}], "energy_above_that_mixture_meV_per_atom": 39}, "structure": {"cell": {"a": 4.283, "b": 4.634, "c": 26.779}, "sites": [["La", "2a", 0, 0, 0], ["La", "4j", 0.5, 0, 0.3487], ["Rh", "4i", 0, 0, 0.2527], ["Pd", "4j", 0.5, 0, 0.0992], ["Sn", "4i", 0, 0, 0.4471], ["Sn", "4j", 0.5, 0, 0.1977]], "relaxed_in": "r²SCAN", "before_relaxation": {"source": "a calculated one from the Open Quantum Materials Database", "space_group": "Immm", "cell": {"a": 4.235, "b": 4.66, "c": 27.062}, "sites": [["La", "2a", 0, 0, 0], ["La", "4j", 0.5, 0, 0.3493], ["Rh", "4i", 0, 0, 0.2537], ["Pd", "4j", 0.5, 0, 0.099], ["Sn", "4i", 0, 0, 0.4474], ["Sn", "4j", 0.5, 0, 0.197]]}}, "notes_on_the_results": {"notes": ["No lower state came from starting with parallel or opposed spins."]}, "run_times": {"relaxation_and_ground_state": ["The learned potential PET-MAD, first guess at the structure, which DFT may not use (11 atoms): 11 s on 4 vCPUs (Intel Xeon).", "r²SCAN single point, 8 runs (11 atoms): from 13 s (120 k-points, light settings) to 24 s (120 k-points, spin-polarised, light settings) on 4 vCPUs (AMD EPYC), summing to 2.6 min.", "r²SCAN single point, 5 runs: from 12 s (11 atoms, 432 k-points) to 37 s (22 atoms, 120 k-points, spin-polarised, light settings) on 16 vCPUs (AMD EPYC), summing to 2.2 min.", "r²SCAN relaxation, 2 runs (11 atoms): 13 s (144 k-points, 5 steps) and 13 s (432 k-points, 4 steps) on 16 vCPUs (AMD EPYC).", "r²SCAN single point with band energies (11 atoms, 200 k-points, bands at 171 k-points): 19 s on 16 vCPUs (AMD EPYC).", "r²SCAN single point with density of states (11 atoms, 147 k-points, 1,176-point k-mesh for the density of states): 20 s on 16 vCPUs (AMD EPYC).", "r²SCAN+SOC single point with density of states (11 atoms, 147 k-points, 1,176-point k-mesh for the density of states): 51 s on 16 vCPUs (AMD EPYC).", "Together these used 78 vCPU-minutes."]}}